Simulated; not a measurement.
{"formula": "SrMg3Si2", "space_group": "C2/m", "property": "orbital make-up of the electronic states", "method": {"name": "r²SCAN, with Löwdin's projections of the states", "program": "our DFT code", "known_error": "In our tests on 61 crystals, our DFT code and VASP agreed within 0.05 eV on a centre and 1 point on a share nine times in ten, but another choice of orbitals often changes a share by 10 to 60% of itself, and typically moves a centre by 0.1 eV, or by 0.3 for an early metal's d and 0.7 for a metal's p."}, "notes": ["Our DFT code projects the states on free atoms' orbitals, made orthogonal by Löwdin's method, and our own script averages over energy, so counts and shares are approximate.", "A shell's centre is the mean energy of the middle 80% of its filled states, over all its element's atoms, and its marks are the means around their 10% and 90% points. Its count includes its share of the bonds, so a formally empty shell has one too.", "Energies are from the Fermi level, and states are counted down to −17 eV. A shell may have gaps between its marks, so its centre is a mean and needn't be a level. Weight in a distant band can pull a mark far out, and the centre too.", "Densities of states are of both spins, and are converged to about 5%, except beside narrow peaks and in dips. Those at the Fermi level are averaged over about 0.1 eV, so beside a steep edge they take in its tail.", "The rest of the states lies in shells that aren't named, such as most elements' outer s, or in no orbital, as between the atoms. Most metals' empty p shells aren't projected on, so their neighbours' counts and shares take in part of that weight.", "The empty d shell of Sr is projected on for the shares, and not for the counts.", "The d shell of Sr is wide enough to take in part of the neighbours' states, so its weight at the Fermi level can be too high."], "structure": {"cell": {"a": 17.832, "b": 4.351, "c": 10.921, "beta": 104.17}, "sites": [["Sr", "2a", 0, 0, 0], ["Sr", "4i", 0.1545, 0, 0.7039], ["Mg", "2d", 0, 0.5, 0.5], ["Mg", "4i", 0.0432, 0, 0.3417], ["Mg", "4i", 0.2143, 0, 0.3933], ["Mg", "4i", 0.323, 0, 0.027], ["Mg", "4i", 0.3759, 0, 0.7879], ["Si", "4i", 0.1969, 0, 0.1359], ["Si", "4i", 0.3571, 0, 0.5346], ["Si", "4i", 0.4675, 0, 0.2117]], "relaxed_in": "r²SCAN", "starting_structure": "a calculated one from the Alexandria database"}, "values": {"filled_shells": {"Si 3p": {"electrons_per_atom": 4.3, "centre_eV": -1.96, "lower_mark_eV": -4.0, "upper_mark_eV": -0.5}}, "states_at_the_fermi_level_per_eV_per_atom": 0.29, "mean_states_per_eV_per_atom_in_ranges_from_the_fermi_level": {"−1.5 to 0 eV": 0.5, "−0.3 to 0 eV": 0.37, "0 to 0.3 eV": 0.21, "0 to 1.5 eV": 0.2}, "shares_at_the_fermi_level_percent": {"Si 3p": 68, "Sr 4d": 14, "the rest": 17}, "states_at_the_fermi_level_per_eV_per_atom_of_its_element": {"Sr 4d": 0.25, "Si 3p": 0.6}}, "ground_state": {"method": "r²SCAN", "program": "our DFT code", "energy_above_hull_meV_per_atom": 52, "magnetic_order": "none"}, "notes_on_the_results": {"notes": ["Within 1.5 eV of the Fermi level the density of states, per eV and atom and averaged over about 0.1 eV, is highest (0.67) at −1.40 eV. It stays above half of that from −2.98 to −0.08 eV, which reaches beyond those 1.5 eV. Within 1.5 eV of the Fermi level it is lowest (0.088) at +0.60 eV."]}, "run_times": {"this_property": ["Our DFT code, r²SCAN single point with density of states, 2 runs (18 atoms, 324 k-points, 1,792-point k-mesh for the density of states): 1.9 to 2.5 min each on 16 vCPUs (AMD EPYC).", "Of these, the runs added for the analysis of the shells (methods run: r²SCAN) used 40 vCPU-minutes.", "Of these, the runs added for the analysis of the Fermi level (methods run: r²SCAN) used 30 vCPU-minutes.", "A calculation may also rest on runs that weren't added for it."]}}